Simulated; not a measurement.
{"formula": "YCo2Zn3", "space_group": "Imma", "property": "Bader charges", "method": {"name": "r²SCAN, with Bader's analysis of the density", "program": "our DFT code", "known_error": "In our tests on over 100 crystals, our DFT code's and VASP's mean charges of an element differed by 0.01 e in the median, and by about 0.3 e at most, in perchlorates, where our DFT code's match a calculation with all the electrons."}, "notes": ["Sites are numbered by element in the order of the structure's list, and are given only where an element's atoms differ by 0.05 e or more.", "A Bader charge is not an oxidation state: in a salt it's usually smaller, and in an alloy it also counts how the atoms share the space.", "Our own script averages the atoms' charges, and gives any maximum of the density on a bond between two like atoms of a non-metal or metalloid to those atoms.", "Electrons between the atoms, as in an electride, count as an atom's unless the density has a maximum there.", "The remaining notes are on the crystal's structure and ground state.", "r²SCAN puts the magnetic metals Cr, Fe and Co too low in energy beside many of their compounds, so one that has been made can seem unstable, most of all where that element is among its competing phases.", "r²SCAN can give a metal moments that are too large, or that the real one lacks, and can choose the wrong order."], "caution": "The crystal's structure or ground state is in some doubt; see the notes after the results.", "structure": {"cell": {"a": 8.181, "b": 8.873, "c": 5.086}, "sites": [["Y", "4e", 0, 0.25, 0.7294], ["Co", "8h", 0, 0.0748, 0.2029], ["Zn", "4c", 0.25, 0.25, 0.25], ["Zn", "8f", 0.2651, 0, 0]], "relaxed_in": "r²SCAN", "starting_structure": "a calculated one from the Alexandria database"}, "values": {"mean_charges_e": {"Y": 1.67, "Co": -0.47, "Zn": -0.24}, "charges_of_unlike_sites_e": {"Zn1": -0.29, "Zn2": -0.22}, "mean_basin_volumes_Å3": {"Y": 15.5, "Co": 15.0, "Zn": 15.6}}, "ground_state": {"method": "r²SCAN", "program": "our DFT code", "energy_above_hull_meV_per_atom": 83, "magnetic_order": "ferromagnetic", "kind_of_order_is_decided_in_this_method": false}, "notes_on_the_results": {"notes": ["The remaining notes are on the crystal's structure and ground state.", "The crystal's relaxation began in space group P6/mmm with 6 atoms in the primitive cell, and didn't keep that symmetry.", "The magnetic order is undecided, since an order that lay near or below parallel spins in rougher runs has no final run on this structure."]}, "run_times": {"this_property": ["Our DFT code, r²SCAN single point with Bader charges (24 atoms, 432 k-points, spin-polarised): 4.4 min on 16 vCPUs (AMD EPYC)."]}}